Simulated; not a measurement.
{"formula": "Pd2SnTe3", "space_group": "P-3m1", "property": "plasma frequency and Fermi velocity", "method": {"name": "r²SCAN+rVV10", "program": "The DFT code and BoltzTraP2 26.3.1", "known_error": "In our tests on 28 metals, its plasma frequencies missed the measured ones by 13% in the median and were mostly too high, most of all in the magnets Fe and FeSn, at 1.7 and 2.6 times the measured."}, "notes": ["BoltzTraP2 interpolated the bands from 1539 irreducible k-points. The sums over the Fermi surface are at 300 K, without spin–orbit coupling. The plasma frequency is Drude's, unscreened. All electrons are taken to have one mean free path λ, which isn't calculated. Correlations that make electrons heavier are left out."], "values": {"plasma_frequency_eV": 4.19, "rms_fermi_velocity_1e5_m_per_s": 5.36, "resistivity_times_mean_free_path_1e-16_ohm_m2": 16.5, "lowest_plasma_frequency_eV": 3.88, "highest_plasma_frequency_eV": 4.33, "resistivity_times_mean_free_path_along_best_axis_1e-16_ohm_m2": 15.8, "resistivity_times_mean_free_path_along_worst_axis_1e-16_ohm_m2": 18.2}, "structure": {"cell": {"a": 7.997, "c": 5.258}, "sites": [["Pd", "1a", 0, 0, 0], ["Pd", "3e", 0.5, 0, 0], ["Sn", "2d", "1/3", "2/3", 0.2995], ["Te", "6i", 0.1715, 0.8285, 0.7357]], "relaxed_in": "r²SCAN+rVV10", "starting_structure": "a calculated one from the Alexandria database"}, "ground_state": {"method": "r²SCAN+rVV10", "program": "dft", "energy_above_hull_meV_per_atom": 53, "magnetic_order": "none"}, "notes_on_the_results": {"notes": ["The plasma frequency is 4.33 eV in the ab plane and 3.88 along c, with a root mean square of 4.19. On their own k-mesh, these sums have 0.57 states per eV and atom at the Fermi level.", "The resistivity times λ is 15.8 × 10⁻¹⁶ Ω m² in the ab plane and 18.2 along c, with a harmonic mean of 16.5."]}, "run_times": {"this_property": ["r²SCAN+rVV10 single point with band energies, 10 runs (12 atoms, 180 k-points): from 8 s (bands at 37 k-points) to 39 s (bands at 769 k-points) on 16 vCPUs (AMD EPYC), summing to 4.7 min.", "BoltzTraP2, band interpolation and Boltzmann transport, 5 runs (12 atoms): from 3 s (4 bands, 37 irreducible k-points) to 14 s (5 bands, 1,539 irreducible k-points) on 4 vCPUs (AMD EPYC), summing to 31 s.", "Together these used 78 vCPU-minutes."]}}